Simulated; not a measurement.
{"formula": "Bi2Te2Se", "space_group": "R-3m", "property": "core-level binding energy in X-ray photoemission", "of": {"line": "Bi 4f7/2"}, "method": {"name": "HSE06 without the valence electrons' spin–orbit coupling, with a core electron taken out of one atom in a supercell of 45 atoms, and the valence electrons relaxed (ΔSCF)", "program": "dft", "known_error": "In our tests without moments, this calculation in HSE06 put 15 measured lines of elements past Ti too low by 0.4 to 2.8 eV, so only differences between one element's crystals should be set against measurements."}, "notes": ["The hole leaves the supercell charged. The DFT code adds 0.09 eV for its periodic images, with the electrons' permittivity of 14.4 to 22.7 that it gives in r²SCAN.", "Counted from the valence band's top, an energy tells as much of that top as of the atom's charge, and a spectrum that is counted from the Fermi level would lie higher.", "If the valence band's top is mainly of the p states of Te, spin–orbit coupling would raise it, and the energy with it, by tenths of an eV.", "The energies are the calculation's own, with no measured line to set their scale. In the supercell, the DFT code's search for a lower state of the electrons was off. Satellites, vibrations and surfaces are left out.", "The remaining notes are on the crystal's structure and ground state.", "The ground state's two gaps alone don't show whether spin–orbit coupling has inverted the bands.", "Without spin–orbit coupling, the gap in r²SCAN+rVV10 of a compound of Pb, Bi or Po can be far wider than the real one, as it is in PbTe and Bi₂Te₃.", "With spin–orbit coupling a gap in r²SCAN+rVV10 is usually too narrow, unless the bands are inverted, so it needn't be nearer the real one than the gap without."], "values": {"binding_energy_from_the_valence_band_top_eV": 156.15, "counted_from": "the valence band's top"}, "structure": {"cell": {"a": 4.302, "c": 30.935}, "sites": [["Bi", "6c", 0, 0, 0.3931], ["Te", "6c", 0, 0, 0.2168], ["Se", "3a", 0, 0, 0]], "relaxed_in": "r²SCAN+rVV10", "starting_structure": "a calculated one from the Materials Project"}, "ground_state": {"method": "r²SCAN+rVV10", "program": "dft", "energy_above_hull_meV_per_atom": 0, "magnetic_order": "none"}, "notes_on_the_results": {"notes": ["The same calculation in plain r²SCAN gives 157.51 eV. Part of that difference is the core's own, and alike in all of the element's crystals."]}, "run_times": {"this_property": ["HSE06 single point (5 atoms, 54 k-points): 22 s on 16 vCPUs (AMD EPYC).", "r²SCAN DFPT permittivity and Born charges with their ground state (5 atoms, 242 k-points, 4,840-point k-mesh for the field's response in a reduced basis): 7.0 min on 32 vCPUs (AMD EPYC).", "pydefect, image-charge correction: 2 s on 4 vCPUs (Intel Xeon).", "HSE06 ΔSCF core-level binding energy from a ground state and a spin-polarised core-hole run (45 atoms, 6 k-points): 49 min on 32 vCPUs (Intel Xeon).", "r²SCAN+rVV10 single point (5 atoms, 54 k-points): 13 s on 4 vCPUs (AMD EPYC).", "r²SCAN single point (5 atoms, 54 k-points): 5 s on 4 vCPUs (AMD EPYC).", "r²SCAN ΔSCF core-level binding energy from a ground state and a spin-polarised core-hole run (45 atoms, 6 k-points): 97 s on 16 vCPUs (AMD EPYC).", "Together these used 30 vCPU-hours."]}}